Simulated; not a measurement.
{"formula": "Nb", "space_group": "Im-3m", "property": "relaxed structure and ground state", "method": {"name": "B3LYP", "program": "dft", "in_general": "The crystal is relaxed with density functional theory in a plane-wave PAW code, using B3LYP, a hybrid functional that was fitted to molecules, with a fifth of exact exchange, with spin. DFT starts from a learned potential's guess (PET-MAD or PET-OMat) where that lies near the starting structure, and from the starting structure too where the guess goes far. A few collinear magnetic orders are tried wherever a moment survives, and the relaxation keeps the starting symmetry unless such an order lowers it. All this is at 0 K, for perfectly ordered crystals, without zero-point energy, spin–orbit coupling, a Hubbard U or long-range dispersion forces. Here r²SCAN relaxes each crystal first and searches its magnetic orders. B3LYP then relaxes it again on a coarser k-mesh, and its energy is corrected to the usual mesh by the change that r²SCAN shows between the two. In HSE06, where we tested it, that leaves an error of about 2 meV per atom in an insulator, and up to 20 in a metal. Where both functionals give a crystal no moments and a gap of over 0.15 eV, and r²SCAN shows that the coarser mesh displaces its structure, that is corrected in the same way."}, "notes": ["B3LYP began from r²SCAN's result, and ran on a coarser k-mesh. Its energy is corrected to the usual mesh by the change that r²SCAN shows between the two, which in a metal leaves it uncertain by 5 to 20 meV per atom."], "structure": {"cell": {"a": 3.332}, "sites": [["Nb", "2a", 0, 0, 0]], "relaxed_in": "B3LYP", "starting_structure": "a measured one from the Crystallography Open Database", "before_relaxation": {"space_group": "Im-3m", "cell": {"a": 3.306}, "sites": [["Nb", "2a", 0, 0, 0]]}}, "values": {"volume_Å3_per_atom": 18.5, "density_g_per_cm3": 8.34, "formation_energy_eV_per_atom": 0.0, "band_gap_eV": 0.0, "magnetic_order": "none"}, "measured": ["Measured at an unlisted temperature: a = 3.300 Å (Wyckoff, Crystal Structures, volume 1, 1963; COD 9008546). The relaxed volume is 2.9% larger.", "The calculation began from the structure of COD 1539041 (Roberge, Journal of the Less-Common Metals 40, 161, 1975)."], "notes_on_the_results": {"notes": ["Relaxed Nb: space group Im-3m, 1 atom in the primitive cell, 18.50 Å³ per atom, 8.34 g/cm³", "Neighbours: Nb has 14 Nb (8 at 2.89 and 6 at 3.33 Å).", "Formation energy: 0.000 eV per atom, from bcc Nb (space group Im-3m).", "Magnetism: no moments. r²SCAN gives no moments. A start with parallel high spins in B3LYP ends with a net moment of 0.12 μB per formula unit, on 2,744 k-points. So faint a moment can come from the mesh, and it was tested on two finer ones. On 4,913 points it shrinks to 0.02 μB, which is too small for us to count, and lowers the energy by 0.31 meV per atom. Held at its first size there, it raises the energy by 0.93 meV per atom. On 8,000 points it shrinks to 0.01 μB, which is too small for us to count, and lowers the energy by 0.08 meV per atom. Held at its first size there, it raises the energy by 1.22 meV per atom. So the state without moments is given.", "r²SCAN had relaxed the crystal to 18.01 Å³ per atom.", "Band gap (B3LYP): none, so it is a metal."]}, "run_times": {"this_calculation": ["r²SCAN single point, 13 runs: from 1 s (1 atom, 8×8×8 k-mesh, spin-polarised) to 11 s (1 atom, 23×23×23 k-mesh, spin-polarised) on 4 vCPUs, summing to 56 s.", "r²SCAN relaxation, 2 runs (1 atom): 5 s (17×17×17 k-mesh, 5 steps) and 9 s (23×23×23 k-mesh, 4 steps) on 4 vCPUs (AMD EPYC).", "B3LYP single point, 3 runs (1 atom, 14×14×14 k-mesh): from 29 s to 77 s (spin-polarised) on 16 vCPUs, summing to 3.0 min.", "B3LYP relaxation, 2 runs (1 atom, 14×14×14 k-mesh, 5 steps): 82 s and 6.0 min (spin-polarised) on 16 vCPUs.", "B3LYP single point, 8 runs (1 atom): from 64 s (20×20×20 k-mesh) to 5.5 min (20×20×20 k-mesh, spin-polarised) on 16 vCPUs, summing to 24 min.", "Together these used 9.3 vCPU-hours."]}}